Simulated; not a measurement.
{"formula": "SrCo2GaN", "space_group": "Cmcm", "property": "Bader charges", "method": {"name": "r²SCAN, with Bader's analysis of the density", "program": "our DFT code", "known_error": "In our tests on over 100 crystals, our DFT code's and VASP's mean charges of an element differed by 0.01 e in the median, and by about 0.3 e at most, in perchlorates, where our DFT code's match a calculation with all the electrons."}, "notes": ["A Bader charge is not an oxidation state: in a salt it's usually smaller, and in an alloy it also counts how the atoms share the space.", "Our own script averages the atoms' charges, and gives any maximum of the density on a bond between two like atoms of a non-metal or metalloid to those atoms.", "Electrons between the atoms, as in an electride, count as an atom's unless the density has a maximum there.", "The remaining notes are on the crystal's structure and ground state.", "r²SCAN can give a metal moments that are too large, or that the real one lacks, and can choose the wrong order.", "r²SCAN puts the magnetic metals Cr, Fe and Co too low in energy beside many of their compounds, so this crystal's energy above the hull may be too high."], "values": {"mean_charges_e": {"Sr": 1.4, "Co": 0.07, "Ga": -0.18, "N": -1.36}, "mean_basin_volumes_Å3": {"Sr": 16.2, "Co": 14.2, "Ga": 16.9, "N": 13.2}}, "structure": {"cell": {"a": 4.008, "b": 10.888, "c": 6.845}, "sites": [["Sr", "4c", 0, 0.4487, 0.25], ["Co", "8f", 0, 0.1567, 0.0669], ["Ga", "4c", 0, 0.7294, 0.25], ["N", "4a", 0, 0, 0]], "relaxed_in": "r²SCAN", "starting_structure": "a calculated one from the Alexandria database"}, "ground_state": {"method": "r²SCAN", "program": "our DFT code", "energy_above_hull_meV_per_atom": 105, "magnetic_order": "antiferromagnetic"}, "run_times": {"this_property": ["Our DFT code, r²SCAN single point with Bader charges (20 atoms, 288 k-points, spin-polarised): 67 s on 16 vCPUs (AMD EPYC)."]}}